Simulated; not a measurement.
{"formula": "LaNiIrO6", "space_group": "P312", "property": "relaxed structure and formation energy", "method": {"name": "r²SCAN+U (U = 2.4 eV on Ni)", "program": "our DFT code", "known_error": "On oxides and halides with a U in our tests, it missed measured formation enthalpies by 0.03 eV per atom and volumes by 1% on average. Its competing phases and elements may have used any of our builds. Put on one zero, their energies agreed within 0.13 meV per atom in nine of ten, but about one magnetic run in fifty ended in another state."}, "notes": ["A learned potential took the relaxation's first steps, and DFT finished it. No distortion of lower symmetry was looked for, except any that an order of spins or orbitals brings, so the crystal may be unstable against one.", "The values with spin–orbit coupling rest on a further run, with no atom moved and the spins started along c. All the others leave it out. In our tests on six compounds, our DFT code and VASP differed by 0.01 eV per atom on average in the coupling's effect on the formation energy.", "The hull is built from a list of measured and predicted phases of these elements, in the same method. Most of those were relaxed by a learned potential and then loosely by DFT, which in a few left the potential's cell as it was.", "The energies of the metals with a U, and of O₂, F₂ and Cl₂, each have a shift that is fitted to measured formation enthalpies.", "The formation energy is relative to double hcp La, Ni's fitted energy, fcc Ir and O₂'s fitted energy.", "Our list of phases has no other structure of this formula, so none was compared.", "Its gap is called direct or indirect in the zone of the magnetic cell, which is twice as large as the crystal's primitive cell and folds its bands.", "With spin–orbit coupling a gap in r²SCAN+U is usually too narrow, so it needn't be nearer the real one than the gap without.", "The magnetic orders were compared without spin–orbit coupling, which is strong on Ir, and can change which is lowest.", "r²SCAN+U can choose the wrong magnetic order, or give one to a crystal that really has none."], "caution": "Some of these results are doubtful; see the notes after them.", "structure": {"cell": {"a": 5.102, "c": 5.193}, "sites": [["La", "1a", 0, 0, 0], ["Ni", "1d", "1/3", "2/3", 0.5], ["Ir", "1f", "2/3", "1/3", 0.5], ["O", "6l", 0.3718, 0.0044, 0.7056]], "relaxed_in": "r²SCAN+U (U = 2.4 eV on Ni)", "before_relaxation": {"source": "a calculated one from the Alexandria database", "space_group": "P312", "cell": {"a": 5.248, "c": 5.122}, "sites": [["La", "1a", 0, 0, 0], ["Ni", "1d", "1/3", "2/3", 0.5], ["Ir", "1f", "2/3", "1/3", 0.5], ["O", "6l", 0.3771, 0.0187, 0.7115]]}}, "values": {"formation_energy_eV_per_atom": -1.72, "energy_above_hull_meV_per_atom": 42, "band_gap_eV": 0.63, "gap_is_direct": false, "least_direct_gap_eV": 0.64, "density_g_per_cm3": 6.89, "volume_Å3_per_atom": 13.01, "magnetic_order": "antiferromagnetic", "kind_of_order_is_decided_in_this_method": false, "net_moment_μB_per_formula_unit": 0.0, "formation_energy_with_spin_orbit_eV_per_atom": -1.731, "band_gap_with_spin_orbit_eV": 0.52, "dimensions_of_bonding": 3, "is_polar": false, "nearest_neighbours_Å": {"Ir–O": 1.92, "Ni–O": 1.95, "La–O": 2.43}, "neighbours": {"La": "6 O at 2.43 Å [LaO₆ octahedron, angles 85 to 96°]", "Ni": "6 O at 1.95 Å [NiO₆ octahedron, angles 80 to 95°]", "Ir": "6 O at 1.92 Å [IrO₆ octahedron, angles 82 to 95°]", "O": "1 Ir at 1.92 Å, 1 Ni at 1.95 Å (Ir–O–Ni 99°) and 1 La at 2.43 Å"}, "shortest_distances_of_other_pairs_Å": {"Ni–Ir": 2.95, "La–Ni": 3.93, "La–Ir": 3.93}, "lowest_mixture_of_other_formulas": [{"formula": "NiIrO4", "space_group": "Cmmm", "share_of_atoms": 0.444, "formation_energy_eV_per_atom": -1.003, "structure_is_from": "OQMD"}, {"formula": "La2IrO6", "space_group": "P2_1/c", "share_of_atoms": 0.333, "formation_energy_eV_per_atom": -2.573, "structure_is_from": "Alexandria"}, {"formula": "LaNiO3", "space_group": "R-3c", "share_of_atoms": 0.185, "formation_energy_eV_per_atom": -2.478, "structure_is_from": "the Materials Project"}, {"formula": "O2", "share_of_atoms": 0.037}], "energy_above_that_mixture_meV_per_atom": 42}, "notes_on_the_results": {"notes": ["In a separate calculation of its elastic constants at 0 K, a strain lowered the structure's energy, so it came out mechanically unstable. These values are for it undistorted.", "Through its 6 O, La shares corners with 6 Ni and 6 Ir. Through its 6 O, Ni shares edges with 3 Ir, and corners with 6 La. Through its 6 O, Ir shares edges with 3 Ni, and corners with 6 La.", "The relaxed crystal is itself among the listed phases, one from Alexandria.", "The magnetic order is undecided, since the states that were compared may fill their orbitals differently.", "In its magnetic order, a distortion strains the crystal by up to 1.6% and shifts atoms by up to 0.06 Å, which is averaged out in the structure that is given. Before that averaging, Ni has 6 O (2 at 1.86, 2 at 1.98 and 2 at 2.02 Å); Ir has 6 O (2 at 1.90, 2 at 1.91 and 2 at 1.95 Å).", "Occupations of the d shells' natural orbitals, out of 1 for each spin, with U = 2.4 eV on Ni: Ni, majority 0.99 × 3, 0.98, 0.65 and minority 1.00, 0.99 × 2, 0.31, 0.24.", "The electrons with a U may settle in several states, and this is the lowest that a search found in this cell.", "The crystal has moments on Ir, which has no U, and in our tests on such compounds the gap in r²SCAN+U was typically a third of HSE06's."]}, "run_times": {"relaxation_and_ground_state": ["The learned potential PET-OMat, first guess at the structure, which DFT may not use (9 atoms): 8 s on 4 vCPUs (AMD EPYC).", "Our DFT code, r²SCAN+U single point, 23 runs: from 12 s (9 atoms, 96 k-points, spin-polarised) to 27 s (9 atoms, 6×6×6 k-mesh, spin-polarised, light settings) on 4 vCPUs (AMD EPYC), summing to 7.1 min.", "Our DFT code, r²SCAN+U single point, 28 runs (spin-polarised): from 9 s (18 atoms, 150 k-points, light settings) to 85 s (18 atoms, 400 k-points) on 16 vCPUs (AMD EPYC), summing to 9.7 min.", "Our DFT code, r²SCAN+U search for the lowest filling of the orbitals, 3 runs (spin-polarised, light settings): from 16 s (18 atoms, 12 k-points) to 45 s (9 atoms, 3×3×3 k-mesh) on 4 vCPUs (AMD EPYC), summing to 93 s.", "Our DFT code, r²SCAN+U relaxation, 17 runs: from 13 s (9 atoms, 392 k-points, 7 steps) to 92 s (18 atoms, 168 k-points, spin-polarised, 9 steps) on 16 vCPUs (AMD EPYC), summing to 13 min.", "Our DFT code, r²SCAN+U single point with band energies, 3 runs (18 atoms, spin-polarised): from 14 s (60 k-points, bands at 13 k-points) to 63 s (256 k-points, bands at 200 k-points) on 16 vCPUs (AMD EPYC), summing to 1.8 min.", "Our DFT code, r²SCAN+U+SOC single point with band energies, 2 runs (18 atoms, 60 k-points): 92 s (bands at 13 k-points) and 9.1 min (with a search for the band edges over many further k-points) on 16 vCPUs (AMD EPYC).", "Together these used 10 vCPU-hours."]}}